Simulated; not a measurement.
{"formula": "Ba2TiS4", "space_group": "Pnma", "property": "point defect", "of": {"defect": "Ho on Ba's site", "site": ["Ba", "4c", 0.0246, 0.25, 0.1734]}, "method": {"name": "r²SCAN+rVV10 supercell at one k-point, searched from several starting structures in PBEsol, corrected for its size, and set against HSE06's band edges, with the 4f electrons of Ho held in the core, as many as Ho³⁺ has", "program": "VASP 6.6.1, with our DFT code for the band edges and the permittivity, and pydefect 0.10.1 for the correction", "known_error": "This sort of defect wasn't checked systematically, but donors' levels deeper than 0.1 eV were 0.4 eV from measured ones on average, and anion vacancies' 0.6 eV; any level at which the 4f shell of Ho gains or loses an electron is missing, and so is any charge that needs one; formation energies were 0.5 eV off for Schottky and Frenkel pairs, nearly all in halides, and a like calculation of neutral oxygen vacancies was 0.8 eV off."}, "notes": ["Charges from +1 to −1 were calculated, in a supercell of 56 atoms whose images lie 11.4 Å apart. There, at one mean-value k-point, away from Γ, VASP relaxed 13 defect structures with PBEsol, and then, with r²SCAN+rVV10, the best at each charge that the defect held. A relaxation stops, often at its first step in the second functional, once it is predicted to gain under 4 meV more in the first or 8 meV in the second, and that gain is counted. One that runs out of steps may have up to 50 meV left. The size correction (after Kumagai and Oba) uses a static permittivity of 12 to 20 by axis. Of two sites it is on the one that is lowest at a charge of +1, by 0.39 eV in PBEsol. Its other charges were started only there, and on another site its levels may differ.", "The remaining notes are on the crystal's structure and ground state.", "The gap in r²SCAN+rVV10 is typically 20 to 30% too narrow, by our tests."], "caution": "Some of these results are doubtful; see the notes after them.", "structure": {"cell": {"a": 9.083, "b": 6.815, "c": 12.329}, "sites": [["Ba", "4c", 0.0246, 0.25, 0.1734], ["Ba", "4c", 0.367, 0.25, 0.9168], ["Ti", "4c", 0.2721, 0.25, 0.5737], ["S", "4c", 0.0187, 0.25, 0.9067], ["S", "4c", 0.1927, 0.25, 0.4009], ["S", "8d", 0.1672, 0.5096, 0.6503]], "relaxed_in": "r²SCAN+rVV10", "starting_structure": "a measured one from the Crystallography Open Database"}, "values": {"host_band_gap_eV": 2.96, "stable_charges": [1, 0], "further_charges_may_be_stable": true, "transition_levels": [{"charges": "+1/0", "above_valence_band_eV": 2.48, "below_conduction_band_eV": 0.48, "kind": "electron localised at the defect"}], "formation_energy_with_fermi_level_at_valence_band_top_eV": {"+1": -0.55, "0": 1.93, "-1": 5.21}, "formation_energy_with_fermi_level_in_mid_gap_eV": 0.93, "growth_for_these_energies": {"favours_the_defect": "most", "chemical_potentials_from_elements_at_0_K_eV": {"Ho": -4.2, "Ba": -3.67}, "in_equilibrium_with": ["solid Ti₂S₃ (structure by analogy)", "solid BaHo₂S₄ from the Materials Project", "solid BaTi₁₂S₁₆ (structure by analogy)"]}, "unpaired_electrons_outside_4f_shells": {"+1": 0, "0": 1}, "capture_of_a_carrier": {"charge_before": 0, "captures": "hole", "zero_phonon_line_eV": 2.48, "relaxation_energy_eV": 0.49, "mean_phonon_energy_meV": 31, "huang_rhys_factor": 15.8, "classical_barrier_to_nonradiative_capture_eV": 2.0, "emission_peak_if_radiative_eV": 1.98, "emission_width_at_300_K_eV": 0.4}}, "ground_state": {"method": "r²SCAN+rVV10", "program": "our DFT code", "energy_above_hull_meV_per_atom": 0, "magnetic_order": "none"}, "notes_on_the_results": {"notes": ["Aligned by the mean electrostatic potential, HSE06's valence-band top lies 0.33 eV below r²SCAN+rVV10's, and its conduction-band bottom 0.26 eV above r²SCAN+rVV10's, whose gap is 2.37 eV with the supercell's settings. Unless it is said below, a deep level stays put while those edges move, so its depth changes by that edge's shift.", "At the level (+1/0) the electron is localised on a single Ti (one with 4 S neighbours). Its energy is taken from the orbital that it fills, in the distorted cell with that orbital empty, since r²SCAN would spread it out, and moves with the conduction-band bottom from r²SCAN to HSE06. It isn't known whether the defect can turn negative, since no starting structure put a second electron into the first one's distortion.", "At a charge of +1, it has 8 S at 2.83 to 3.21 Å and 1 Ti at 3.68 Å, where Ba had 9 S at 3.15 to 3.57 Å and 1 Ti at 3.81 Å (of which 1 S is now 4.59 Å away), and lies 0.4 Å off the site, and one S atom has moved 0.9 Å towards the defect's site. At a charge of 0 the defect has the localised electron. 63% of its orbital is on one Ti, with 12% on one Ho nearby. The Ti's 4 bonds to S, of 2.23 to 2.26 Å, lengthen by between 0.01 and 0.07 Å. Farther out, one Ho at 3.68 Å moves most, by 0.34 Å.", "At a charge of −1 it or the atoms near it can rearrange, but the best such structure that was found misses being stable by 0.32 eV where it comes nearest: it has 5 S at 2.67 to 2.77 Å and 1 Ti at 3.33 Å, where Ba had 9 S at 3.15 to 3.57 Å and 1 Ti at 3.81 Å (of which 4 S are now 3.86 to 4.73 Å away), and lies 1.2 Å off the site, and one S atom has moved 0.8 Å towards the defect's site.", "At a charge of 0 the defect can capture a hole from the valence-band top, which frees 2.48 eV. The atoms then move, by 5.3 amu^½ Å in mass-weighted distance, and give 0.49 eV to phonons, so the emission peaks at 1.98 eV. Of that relaxation, 0.21 eV is the correction for the cell's size, mostly for the ions' polarisation beyond it. The motion and its forces are only those within the cell. By the forces that set off that motion, the phonons' mean energy is 31 meV, and so the Huang–Rhys factor is 16. That makes the band 0.29 eV wide at half its height in the cold, and 0.40 eV at 300 K. The two states' parabolas cross 2.0 eV up, which is the classical barrier to capture without light. Any error in HSE06's gap passes into these energies. Stiff modes rule the phonons' mean energy, so the Huang–Rhys factor is a lower bound. This isn't the light of a transition within Ho's own d or f shells, which wasn't calculated. The hole is taken from its band's edge, though by this method it first traps itself in this crystal, by perhaps 0.19 eV, which would lower the zero-phonon line by as much. In our tests in GaN, this method's emission peaks were 0.15 to 0.9 eV too low.", "The 4f electrons of Ho are held in the core, so any band edge, level or trapping that they would bring is left out. At a charge of −1 the extra electrons spread widely from each of the search's usual starting structures that settled in PBEsol, whose conduction band lies too low. So four distorted starting structures were relaxed again at a k-point where that band lies 0.13 eV higher. The lowest structure that kept those electrons localised was relaxed in r²SCAN+rVV10 at the usual k-point, and kept them there too.", "With the Fermi level less than 0.55 eV above the valence-band top its energy is below zero, so it would form until it had pushed the Fermi level back.", "Only the nearest neighbours are listed, so longer bonds may be left out. HSE06 often makes so wide a gap too narrow, by a few tenths of an eV or, in the widest, by over 2 eV, so levels may lie further from one edge or both than is given, and one just inside the true gap may be missed. The edges' error also passes into the formation energies of charged states, and of those with a shallow or localised carrier.", "The remaining notes are on the crystal's structure and ground state.", "Learned potentials relaxed some other structures of this formula and put them higher, and DFT didn't calculate them, so one may still be lower."]}, "run_times": {"this_property": ["Our DFT code, r²SCAN single point (28 atoms, 18 k-points): 20 s on 4 vCPUs (AMD EPYC).", "Our DFT code, r²SCAN single point (28 atoms, 48 k-points): 13 s on 16 vCPUs (AMD EPYC).", "Our DFT code, r²SCAN single point with band energies, 2 runs (28 atoms, 18 k-points): 13 s (bands at 19 k-points) and 23 s (bands at 44 k-points) on 16 vCPUs (AMD EPYC).", "Our DFT code, HSE06 single point with band energies (28 atoms, 18 k-points, bands at 1 k-point): 3.7 min on 32 vCPUs (AMD EPYC).", "Our DFT code, r²SCAN single point with band energies (28 atoms, 32 k-points, bands at 4 k-points): 14 s on 16 vCPUs (AMD EPYC).", "Our DFT code, r²SCAN DFPT Γ-point phonons, permittivity and Born charges with their ground state (28 atoms, 24 k-points, further k-points of its own for the field's response): 1.8 min on 16 vCPUs (AMD EPYC).", "pydefect, finite-size charge corrections, 23 runs: 2 to 5 s each on 4 vCPUs (Intel Xeon), summing to 60 s.", "Its runs, timed or not, include those on the perfect crystal, and any on an element, but not those behind its hull of competing phases."]}}